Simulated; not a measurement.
{"formula": "Sr3O2(AsO4)", "space_group": "Cmc2_1", "property": "dielectric response", "method": {"name": "r²SCAN finite displacements for the vibrations and the Born charges, by forces and Berry phases, and HSE06 perturbation theory for the electronic permittivity, at 0 K, in its magnetic order and averaged over that order's domains", "program": "dft", "known_error": "In our tests of this method on magnetic insulators in which HSE06 gave a value, most of them with a U, the electronic permittivity was typically 5% from the measured one (12 crystals, whose mean errors reached 10%), and the static one typically 7% (15, many measured at room temperature, whose mean errors reached 21%)."}, "notes": ["Perturbation theory here doesn't take r²SCAN with spin, so the electronic permittivity is HSE06's, on the same structure.", "The indices and the reflectance, at normal incidence, hold well below the gap and above the vibrations, and the polarisability is by Clausius and Mossotti's relation. A single permittivity is a mean over directions, and the single index and the reflectance follow from the mean electronic permittivity. The principal indices are listed lowest first, and the birefringence is their spread.", "Tensors have x along a and y in the plane of a and b, and a Born tensor is that of the atom at its site's listed position, with a row for each direction of the field. An element's sites are numbered in the structure's order.", "The listed frequencies are harmonic, at Γ and transverse, with each degenerate set given once. Stability away from Γ wasn't calculated.", "The static permittivity is for a cell that keeps its shape, so it leaves out any part from a piezoelectric strain.", "The remaining notes are on the crystal's structure and ground state.", "Where the moments lie on non-metals, the gap in r²SCAN can be far narrower than a hybrid functional's.", "r²SCAN can choose the wrong magnetic order, or give one to a crystal that really has none."], "caution": "Some of these results are doubtful; see the notes after them.", "values": {"static_permittivity": 10.3, "electronic_permittivity": 4.79, "ionic_permittivity": 5.48, "refractive_index": 2.19, "principal_refractive_indices": [1.664, 1.673, 2.969], "birefringence": 1.305, "reflectance_below_the_gap": 0.139, "electronic_polarisability_Å3_per_formula_unit": 22.2, "static_permittivity_tensor": [[8.25, 0, 0], [0, 8.36, 0], [0, 0, 14.2]], "electronic_permittivity_tensor": [[2.8, 0, 0], [0, 2.77, 0], [0, 0, 8.81]], "born_charges_e": [{"site": "Sr1", "mean": 2.34, "tensor": [[2.22, 0, 0], [0, 2.33, -0.27], [0, -0.01, 2.46]]}, {"site": "Sr2", "mean": 2.44, "tensor": [[2.58, 0.27, 0.19], [0.18, 2.36, -0.06], [0.01, -0.01, 2.39]]}, {"site": "As", "mean": 3.16, "tensor": [[3.02, 0, 0], [0, 3.09, -0.05], [0, -0.01, 3.37]]}, {"site": "O1", "mean": -1.79, "tensor": [[-1.42, 0, 0], [0, -1.42, 0.03], [0, -0.01, -2.52]]}, {"site": "O2", "mean": -1.69, "tensor": [[-1.49, 0, 0], [0, -2.12, -0.22], [0, -0.13, -1.46]]}, {"site": "O3", "mean": -1.74, "tensor": [[-1.95, 0.35, -0.26], [0.4, -1.73, 0.06], [-0.19, 0.05, -1.52]]}, {"site": "O4", "mean": -1.72, "tensor": [[-1.8, -0.05, -0.03], [-0.06, -1.57, -0.1], [-0.04, -0.11, -1.8]]}], "infrared_active_frequencies_cm-1": [85, 96, 99, 100, 105, 119, 125, 127, 130, 134, 144, 159, 159, 167, 182, 197, 209, 212, 213, 231, 252, 257, 316, 319, 319, 336, 341, 350, 351, 366, 375, 393, 409, 410, 427, 445, 446, 772, 786, 787, 794, 799, 807, 811], "permittivity_that_each_adds": [0.45, 0.06, 0.18, 0.09, 0.03, 0.0, 0.16, 0.06, 0.8, 0.34, 0.61, 0.01, 0.01, 0.07, 0.03, 0.09, 0.05, 0.0, 0.0, 0.01, 0.02, 0.51, 0.19, 0.21, 0.03, 0.23, 0.33, 0.0, 0.27, 0.16, 0.04, 0.08, 0.01, 0.08, 0.01, 0.0, 0.01, 0.07, 0.08, 0.04, 0.01, 0.04, 0.01, 0.0], "other_optical_frequencies_cm-1": [65, 94, 120, 136, 140, 162, 215, 294, 320, 352, 384, 426, 814], "highest_polar_longitudinal_frequency_cm-1": 827}, "structure": {"cell": {"a": 9.915, "b": 12.426, "c": 5.418}, "sites": [["Sr", "4a", 0, 0.1035, 0], ["Sr", "8b", 0.1947, 0.3915, 0.0338], ["As", "4a", 0, 0.3057, 0.5755], ["O", "4a", 0, 0.2945, 0.2637], ["O", "4a", 0, 0.4353, 0.6765], ["O", "8b", 0.1375, 0.2453, 0.7011], ["O", "8b", 0.1619, 0.009, 0.2688]], "relaxed_in": "r²SCAN", "starting_structure": "a calculated one from the Alexandria database"}, "ground_state": {"method": "r²SCAN", "program": "dft", "energy_above_hull_meV_per_atom": 83, "magnetic_order": "antiferromagnetic"}, "notes_on_the_results": {"notes": ["Of the 5.48 that the ions add to the mean permittivity, 0.80 comes from the vibration at 130 cm⁻¹ (kinetic energy 45% Sr, 28% As and 28% O), 0.61 from that at 144 cm⁻¹ (48% Sr, 29% As and 23% O) and 0.51 from that at 257 cm⁻¹ (85% O and 14% Sr). The lowest vibration that adds 0.1 or more is at 85 cm⁻¹ (74% Sr, 14% O and 12% As), and adds 0.45. The polar vibrations' mean frequency, weighted by what each adds and taken over inverse squares, is 152 cm⁻¹.", "The lowest optical vibration's kinetic energy is 81% Sr and 10% O, and the highest one's 79% O and 21% As.", "Where the gap without exact exchange is narrow or closed, as it is here, HSE06's electronic permittivity can be far off.", "For comparison, the crystal was relaxed again and calculated wholly in PBEsol. Its volume there is 1.6% smaller. Its gap on the k-mesh is then 0.74 eV. That gives a mean electronic permittivity of 9.21 and a static one of 15.0, with the lowest vibration at 65 cm⁻¹. That relaxation, and any run in PBEsol with phonons or Berry phases, count in this record's times, but not in its values.", "The remaining notes are on the crystal's structure and ground state.", "In its magnetic order, a distortion strains the crystal by up to 0.4% and shifts atoms by up to 0.08 Å, which is averaged out in the structure that is given."]}, "run_times": {"this_property": ["r²SCAN finite-difference Γ-point phonons with their ground state (40 atoms, 36 k-points, spin-polarised): 99 min on 16 vCPUs (Intel Xeon).", "r²SCAN single point with Berry-phase polarisation, 121 runs (40 atoms, 80 k-points, spin-polarised): 82 s to 5.0 min each on 16 vCPUs, summing to 5.5 h.", "HSE06 single point (40 atoms, 12 k-points, spin-polarised): 1.9 min on 16 vCPUs (Intel Xeon).", "HSE06 DFPT permittivity and Born charges with their ground state (40 atoms, 12 k-points, further k-points of its own for the field's response, spin-polarised): 81 min on 32 vCPUs (Intel Xeon).", "PBEsol single point, 2 runs (40 atoms, spin-polarised): 47 s (18 k-points) and 79 s (64 k-points) on 16 vCPUs (Intel Xeon).", "PBEsol relaxation (40 atoms, 36 k-points, spin-polarised, 6 steps): 88 s on 16 vCPUs (Intel Xeon).", "PBEsol single point with band energies, 3 runs (40 atoms, 64 k-points, spin-polarised): from 67 s (bands at 15 k-points) to 5.1 min (bands at 144 k-points) on 16 vCPUs, summing to 8.2 min.", "PBEsol DFPT Γ-point phonons, permittivity and Born charges with their ground state (40 atoms, 64 k-points, further k-points of its own for the field's response, spin-polarised): 1.8 h on 16 vCPUs (Intel Xeon).", "Together these used 190 vCPU-hours."]}}